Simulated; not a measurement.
{"formula": "Ho5Pt3", "space_group": "P6_3/mcm", "property": "orbital make-up of the electronic states", "method": {"name": "r²SCAN, with Löwdin's projections of the states", "program": "our DFT code", "known_error": "In our tests on 61 crystals, our DFT code and VASP agreed within 0.05 eV on a centre and 1 point on a share nine times in ten, but another choice of orbitals often changes a share by 10 to 60% of itself, and typically moves a centre by 0.1 eV, or by 0.3 for an early metal's d and 0.7 for a metal's p."}, "notes": ["Our DFT code projects the states on free atoms' orbitals, made orthogonal by Löwdin's method, and our own script averages over energy, so counts and shares are approximate.", "A shell's centre is the mean energy of the middle 80% of its filled states, over all its element's atoms, and its marks are the means around their 10% and 90% points. Its count includes its share of the bonds, so a formally empty shell has one too.", "Energies are from the Fermi level, and states are counted down to −12 eV, or −17 for Ho 5d. A shell may have gaps between its marks, so its centre is a mean and needn't be a level. Weight in a distant band can pull a mark far out, and the centre too.", "Densities of states are of both spins, and are converged to about 5%, except beside narrow peaks and in dips. Those at the Fermi level are averaged over about 0.1 eV, so beside a steep edge they take in its tail.", "The rest of the states lies in shells that aren't named, such as most elements' outer s, or in no orbital, as between the atoms. Most metals' empty p shells aren't projected on, so their neighbours' counts and shares take in part of that weight.", "The d shell of Ho is wide enough to take in part of the neighbours' states, so its weight in the filled states and at the Fermi level can be too high.", "These states are calculated without spin–orbit coupling, which would split Pt 5d.", "The remaining notes are on the crystal's structure and ground state.", "A real form can lie above another if it is made at high pressure or temperature. DFT can also misrank two forms, as r²SCAN puts rutile above anatase, and hcp Co above bcc.", "Ho is calculated as trivalent, with its 4f electrons held in the core, so their moment and levels are left out. Its PAW file is pslibrary's, regenerated with an added f projector that was set by agreement with VASP.", "The ground state's values with spin–orbit coupling are our DFT code's without it, plus the changes that VASP finds in r²SCAN, since our DFT code can't add it with our PAW files that hold 4f electrons in the core."], "values": {"filled_shells": {"Ho 5d": {"electrons_per_atom": 2.1, "centre_eV": -2.45, "lower_mark_eV": -4.8, "upper_mark_eV": -0.3}, "Pt 5d": {"electrons_per_atom": 9.0, "centre_eV": -3.81, "lower_mark_eV": -4.5, "upper_mark_eV": -2.9}}, "states_at_the_fermi_level_per_eV_per_atom": 0.83, "mean_states_per_eV_per_atom_in_ranges_from_the_fermi_level": {"−1.5 to 0 eV": 0.52, "−0.3 to 0 eV": 0.64, "0 to 0.3 eV": 0.88, "0 to 1.5 eV": 0.99}, "shares_at_the_fermi_level_percent": {"Ho 5d": 74, "Pt 5d": 6, "the rest": 20}, "states_at_the_fermi_level_per_eV_per_atom_of_its_element": {"Ho 5d": 0.98, "Pt 5d": 0.14}}, "structure": {"cell": {"a": 8.364, "c": 6.093}, "sites": [["Ho", "4d", "1/3", "2/3", 0], ["Ho", "6g", 0.2465, 0, 0.25], ["Pt", "6g", 0.6052, 0, 0.25]], "relaxed_in": "r²SCAN", "starting_structure": "a calculated one from the Materials Project"}, "ground_state": {"method": "r²SCAN", "program": "our DFT code", "energy_above_hull_meV_per_atom": 34, "magnetic_order_without_4f_moments": "none"}, "notes_on_the_results": {"notes": ["Within 1.5 eV of the Fermi level the density of states, per eV and atom and averaged over about 0.1 eV, is highest (1.39) at +0.80 eV. Within 1.5 eV of the Fermi level it is lowest (0.26) at −1.20 eV.", "The remaining notes are on the crystal's structure and ground state.", "Another structure of this formula, one from Alexandria in space group P4/ncc, lies 34 meV per atom below the crystal."]}, "run_times": {"this_property": ["Our DFT code, r²SCAN single point with density of states (16 atoms, 150 k-points, 891-point k-mesh for the density of states): 31 s on 16 vCPUs (AMD EPYC)."]}}